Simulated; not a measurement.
{"formula": "SrRh2Ga2", "space_group": "Fddd", "property": "plasma frequency and Fermi velocity", "method": {"name": "r²SCAN", "program": "The DFT code and BoltzTraP2 26.3.1", "known_error": "In our tests on 28 metals, its plasma frequencies missed the measured ones by 13% in the median and were mostly too high, most of all in the magnets Fe and FeSn, at 1.7 and 2.6 times the measured."}, "caution": "Some of these results are doubtful; see the notes after them.", "structure": {"origin_choice": 2, "cell": {"a": 5.787, "b": 10.506, "c": 13.391}, "sites": [["Sr", "8a", 0.125, 0.125, 0.125], ["Rh", "16g", 0.125, 0.125, 0.5082], ["Ga", "16f", 0.125, 0.4447, 0.125]], "relaxed_in": "r²SCAN", "starting_structure": "a calculated one from the Materials Project"}, "values": {"plasma_frequency_eV": null, "rms_fermi_velocity_1e5_m_per_s": null, "resistivity_times_mean_free_path_1e-16_ohm_m2": null}, "ground_state": {"method": "r²SCAN", "program": "dft", "energy_above_hull_meV_per_atom": 0, "magnetic_order": "none"}, "notes_on_the_results": {"notes": ["BoltzTraP2 interpolated the bands from 1323 irreducible k-points. The sums over the Fermi surface are at 300 K, without spin–orbit coupling. The plasma frequency is Drude's, unscreened. All electrons are taken to have one mean free path λ, which isn't calculated. Correlations that make electrons heavier are left out. The figures below failed a check, so they are only a guide, and aren't given as values.", "The plasma frequency is 0.41 eV along c, 0.32 along b and 0.21 along a, with a root mean square of 0.32. The root-mean-square velocity is 3.04 × 10⁵ m/s.", "The resistivity times λ is 974 × 10⁻¹⁶ Ω m² along c, 1700 along b and 3400 along a, with a harmonic mean of 1600. A product of over 999 isn't given as a value, since it is only rough, and the k-mesh's noise can make it far too low.", "With under 0.02 states per eV and atom at the Fermi level the sums are unsure, since the k-meshes may miss or misjudge such small pockets of carriers. The valence and conduction bands overlap by next to nothing, if at all, so the number of carriers depends strongly on the temperature.", "These figures fail our check of the slopes at some points, where the interpolated ones are about 18% too shallow.", "The remaining notes are on the crystal's structure and ground state.", "The ground state's bands, in r²SCAN, touch or overlap only slightly, and that functional can close a real gap."]}, "run_times": {"this_property": ["r²SCAN single point with band energies, 7 runs (10 atoms, 108 k-points): from 5 s (bands at 95 k-points) to 51 s (bands at 1,323 k-points) on 16 vCPUs (AMD EPYC), summing to 2.2 min.", "BoltzTraP2, band interpolation and Boltzmann transport, 4 runs (10 atoms, 4 bands): from 3 s (95 irreducible k-points) to 10 s (1,323 irreducible k-points) on 4 vCPUs (AMD EPYC), summing to 19 s.", "Together these used 37 vCPU-minutes."]}}